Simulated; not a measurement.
{"formula": "Na2Ni3Se4", "space_group": "Fmmm", "property": "relaxed structure and formation energy", "method": {"name": "r²SCAN", "program": "dft", "known_error": "On compounds other than oxides and halides in our tests, it missed measured formation enthalpies by 0.06 eV per atom and volumes by 1.6% on average. Its competing phases and elements may have used any of our builds. Put on one zero, their energies agreed within 0.13 meV per atom in nine of ten, but about one magnetic run in fifty ended in another state."}, "notes": ["A learned potential took the relaxation's first steps, and DFT finished it. No distortion of lower symmetry was looked for, except any that an order of spins or orbitals brings, so the crystal may be unstable against one.", "The hull is built from a list of measured and predicted phases of these elements, in the same method. Most of those were relaxed by a learned potential and then loosely by DFT, which in a few left the potential's cell as it was.", "In our tests the cohesive energies of 22 transition metals missed by 0.4 eV per atom on average, and a compound carries its elements' errors in proportion.", "A label such as Ni1 counts that element's sites, in the structure's order.", "The formation energy is relative to bcc Na, ferromagnetic fcc Ni and trigonal Se."], "caution": "Some of these results are doubtful; see the notes after them.", "structure": {"cell": {"a": 5.538, "b": 10.924, "c": 12.112}, "sites": [["Na", "8i", 0, 0, 0.3559], ["Ni", "4a", 0, 0, 0], ["Ni", "8e", 0.25, 0.25, 0], ["Se", "16m", 0, 0.1555, 0.1284]], "relaxed_in": "r²SCAN", "before_relaxation": {"source": "a calculated one, made by putting other elements into a structure from the Materials Project or the Crystallography Open Database and relaxing it with the learned potential PET-OMat", "space_group": "Fmmm", "cell": {"a": 5.926, "b": 10.275, "c": 12.571}, "sites": [["Na", "8i", 0, 0, 0.3601], ["Ni", "4a", 0, 0, 0], ["Ni", "8e", 0.25, 0.25, 0], ["Se", "16m", 0, 0.1646, 0.126]]}}, "values": {"formation_energy_eV_per_atom": -0.62, "energy_above_hull_meV_per_atom": 34, "cohesive_energy_eV_per_atom": 3.53, "band_gap_eV": 0.18, "gap_is_direct": false, "least_direct_gap_eV": 0.4, "density_g_per_cm3": 4.88, "volume_Å3_per_atom": 20.35, "magnetic_order": "none", "dimensions_of_bonding": 3, "is_polar": false, "nearest_neighbours_Å": {"Ni–Se": 2.3, "Na–Se": 3.24}, "neighbours": {"Na": "8 Se (2 at 3.24, 4 at 3.25 and 2 at 3.77 Å), 6 Ni (2 at 3.27 and 4 at 3.52 Å) and 3 Na (1 at 3.49 and 2 at 3.78 Å)", "Ni1": "4 Se at 2.30 Å [NiSe₄ square, angles 85 to 95°]", "Ni2": "4 Se at 2.32 Å and 2 Ni at 2.77 Å [NiSe₄ square, angles 84 to 96°]", "Se": "3 Ni (1 at 2.30 and 2 at 2.32 Å) and 4 Na (1 at 3.24, 2 at 3.25 and 1 at 3.77 Å)"}, "lowest_mixture_of_other_formulas": [{"formula": "NiSe", "space_group": "P6_3/mmc", "share_of_atoms": 0.667, "formation_energy_eV_per_atom": -0.348, "structure_is_from": "the Materials Project"}, {"formula": "Na2Se", "space_group": "Fm-3m", "share_of_atoms": 0.333, "formation_energy_eV_per_atom": -1.266, "structure_is_from": "the Materials Project"}], "energy_above_that_mixture_meV_per_atom": 34}, "notes_on_the_results": {"notes": ["With a gap as narrow as this crystal's, r²SCAN can put the wrong valley lowest, as it does in Ge.", "Through its 8 Se, Na shares faces with 2 Na, edges with 8 Na and 7 Ni, and corners with 10 Ni. Through its 4 Se, Ni1 shares edges with 6 Na and 4 Ni, and corners with 4 Na. Through its 4 Se, Ni2 shares edges with 4 Na and 4 Ni, and corners with 8 Na.", "Another structure of this formula, one built by analogy with a form of K₂Ni₃Se₄, in space group Fddd, lies 2 meV per atom below the crystal, which counts as a tie, and has nearly the same volume.", "No lower state came from starting with parallel spins.", "The band gap is indirect, from a point near k = (0.5, 0, 0) to a point near k = (0.48, 0, 1). The least direct gap lies at a point near k = (0.5, 0, 1). Here k is in the reciprocal axes of the conventional cell.", "In r²SCAN, a gap as narrow as this crystal's is often half the real one, or less."]}, "run_times": {"relaxation_and_ground_state": ["The learned potential PET-OMat, first guess at the structure, which DFT may not use (9 atoms): 10 s on 4 vCPUs (AMD EPYC).", "r²SCAN single point, 6 runs (9 atoms): from 7 s (4×4×4 k-mesh, spin-polarised) to 15 s (240 k-points) on 4 vCPUs, summing to 60 s.", "r²SCAN relaxation (9 atoms, 108 k-points, 6 steps): 18 s on 4 vCPUs (Intel Xeon 6975P-C).", "r²SCAN single point with band energies, 2 runs (9 atoms, 160 k-points): 14 s (bands at 138 k-points) and 15 s (bands at 15 k-points) on 4 vCPUs.", "Together these used 7.8 vCPU-minutes."]}}